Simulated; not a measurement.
{"defect": "a vacancy of O", "passivant": "H", "place": "1.8 Å into the amorphous La₂O₃ from interface 1, amorphous La₂O₃ under amorphous SiO₂", "stack": "amorphous La₂O₃ on amorphous SiO₂", "series": ["the passivants of one O vacancy (at O45, a vacancy of O) in a stack of amorphous La₂O₃ on amorphous SiO₂, by the passivant", "H at the O vacancy of amorphous La₂O₃ in a stack of amorphous La₂O₃ on amorphous SiO₂, by its depth at interface 1, amorphous La₂O₃ under amorphous SiO₂"], "model": "The clean cell has 195 atoms and is 11.0 × 11.0 Å in the plane. It repeats 13 Å of amorphous La₂O₃ and 13 Å of amorphous SiO₂, with no vacuum. The periodic stack has 13 Å of amorphous La₂O₃ and 13 Å of amorphous SiO₂, with two abrupt interfaces and no hydrogen. Both glasses were melted and quenched together, with walls to keep their cations from mixing, on the learned potential NEP89, and then annealed on the learned potential PET-MAD, while a restraint kept the layers from polarising along the normal. This one was chosen from 8 that r²SCAN relaxed, by their energies, gaps, built-in fields and odd coordinations. r²SCAN aged it by keeping whichever of 280 local disturbances lowered it, and relaxed its atoms and its period at a fixed area. It is one model of many possible local structures.", "method": "Plane-wave PAW DFT in our DFT code, with waves that fade out about a cutoff of 510 eV and end at 561, the one k-point (¼, ¼, ¼) and 0.01 eV of Gaussian smearing. The meta-GGA r²SCAN and the screened hybrid HSE06 each relaxed all the atoms, at a fixed lattice. The learned potential PET-MAD, which knows no charge, relaxed 40 starts of the bare defect and 44 with the passivant, and proposed their forms. Rough neutral single points, and then the relaxed states' orbitals, suggested which charges could be stable with the Fermi level between about -1.6 and 5.4 eV on HSE06's scale below. No charge past ±4 was tried, nor past ±2 in a cell that differs from the clean one only by an O atom or an added H. r²SCAN relaxed the likeliest forms, and any that were built by rule, with the charge +2, +1, 0 or −1 when bare and +4, +3, +2, +1, 0 or −1 with the passivant. In each charge that the bare defect or the passivated one held, it also relaxed any new form among the lowest two that another learned potential found from those forms and 32 or more distortions. For the bare and the passivated defect that search had two rounds, whose starts and forms are counted together, repeats included. The second had more and other distortions, and handed up to twice as many forms to r²SCAN. In the end, in the model of the images, one Gaussian and its dipole were replaced, unless that gave a lower energy, by three Gaussian charges of either sign, at the defect's centre and 4 Å above and below it, which add up to its own and are fitted to the far atoms' potential. The forms were then ranked again. HSE06 relaxed the lowest of them, and further starts. Each charge's lowest state was then solved again with a free spin and a search for lower electronic states. A charge counts only if it stays at the defect, and its periodic images are removed by this study's own solution of Komsa and Pasquarello's model for layered dielectrics. The single points are only of the charges that HSE06 holds. So small a cell can't show a shallow level. A layer's band edges are calculated apart, in the same functional on a k-mesh, and lined up by the potential at its inner atoms. They are the bulk material's, and lack a thin layer's confinement, though a monolayer's are those of the lone sheet. A crystal's have r²SCAN's shift from spin–orbit coupling, which nothing else has, and a glass's lie in the tails of its bands. No energy has vibrations or temperature.", "known_errors": "Against 10 measured activation energies of H₂'s reaction with dangling bonds and of the H's loss, with zero-point terms, HSE06 was 0.35 eV off on average (16% of their size). That missed our marks, but beat predicting no change between like cases. The others' mean misses were: HISS 0.36 eV (17%), r²SCAN 0.39 eV (18%). At the Si and Ge of a channel, its barriers counted from H₂ in the gas were on average 0.33 eV too low (21%), and its energies to free an H atom 0.48 eV too high (18%). Some of the measured barriers count from H₂ dissolved in the oxide, which could move that first error by 0.1 eV (6%) either way. Those are all in Si, SiGe, SiC or SiO₂, and no other material's, passivant's or step's energy was checked. r²SCAN's anharmonic X–H stretches were on average 2.6% from 12 measured ones, some of them on free surfaces. That failed our check, as it did no better between like cases than predicting no change. Against 10 measured levels of dangling bonds at Si and SiC under SiO₂, HSE06 was 0.58 eV off on average (28% of the gap). That failed our check, as it did no better between like cases than predicting no change. On Si its +1/0 levels were on average 0.31 eV too low (28%), and its 0/−1 levels 0.13 eV too high (12%). On SiC those of a C adatom over a second-layer C, which may not be the measured centre, were 2.01 eV too high (62%). Against 46 measured levels of main-group defects in bulk crystals, placed in the middle of such stacks' channels, HSE06 gave a value for 43, and was 0.13 eV off on average (7% of the gap). That missed our marks, but beat predicting no change between like cases. Against 24 measured levels of transition metals placed likewise, HSE06 was 0.18 eV off on average (13% of the gap). That passed our check. Against 9 measured levels in insulators, which are less surely assigned, HSE06 gave a value for 7, and was 0.54 eV off on average (8% of the insulator's calculated gap), mostly too low. That missed our marks, but beat predicting no change between like cases. Against 36 measured valence offsets at insulators, HSE06 was 0.73 eV off on average (36% of their size), mostly too low. That missed our marks, but beat predicting no change between like cases. HSE06's isotropic hyperfine couplings were a median of 22% from 9 measured ones. That missed our marks, but beat predicting no change between like cases. A 4×4 k-mesh moved r²SCAN's formation energies of seven defects by up to 0.03 eV (about 1%) in a stack on Si that is 12 Å wide, and a Si vacancy's by 0.18 eV (about 5%) in one of 11 Å. The search for forms had one round unless the method says two, and it can miss a lower one, above all in a glass. After one round, a harder search put some charge over 0.1 eV lower in r²SCAN in 18 of 70 random defects, by 0.55 eV on average (19% of those formation energies) and up to 1.3. After two, a third round did so in 8 of 50 others, by 0.47 eV on average (23% of those formation energies) and up to 1.0. A state with fewer than two unpaired electrons had our DFT code's light search for lower electronic states, and its standard one lowered none of 180 such states. In 139 defects, VASP's r²SCAN levels on the same structures differed by 0.02 eV on average (0.8% of the first layer's HSE06 gap). In 73 cases drawn at random, a wider search from another seed found a passivated form over 0.1 eV lower in r²SCAN for 21, by up to 3.44 eV (74% of its binding energy). In 69 cases, VASP's r²SCAN binding energy on the same structures differed by 0.03 eV on average (0.5%).", "notes": ["In HSE06's charge +3 the passivant has left the vacancy's neighbours, and bonds only to O126. The vacancy has itself moved or spread, so that charge's energies and levels include a rearrangement, which the bare defect's may lack. ", "In HSE06's charge +2 the passivant has left the vacancy's neighbours, and bonds only to O142. That charge's energies and levels are those of the open vacancy with the passivant beside it.", "The lone interstitial: In HSE06's charge +2 it brings the new bonds La6–O176, La19–O168, La20–O73, La31–O89, La31–H196, La34–O62 and O158–H196. In HSE06's charge +1 it brings the new bonds La3–O62, La3–O134, La6–O176, La19–O168, La23–O178, La28–O41, La33–O170, La34–O62 and O41–H196. In HSE06's charge −1 it brings the new bonds La3–H196, La17–O89, La24–H196, La31–H196 and La34–H196. ", "Where a charge has rebonded, that goes into its binding and reaction energies too.", "Bare: In r²SCAN the search found a lower electronic state for charge 0, whose energy is given without a relaxation of its own.", "Bare: In HSE06's charge +2 every held start rebonded, so that the defect left the site at which it was made, or spread into the glass. A level to a charge that stayed includes that rearrangement, which needn't be undone when the carrier returns.", "Bare: In r²SCAN charge +1 lies 0.52 eV lower, by its relaxation alone, once the defect has moved to a site nearby, which isn't counted here.", "Bare: In charge +2 and 0 the atoms ended in different forms in HSE06 and r²SCAN, so part of their difference is one of structure.", "Bare: No vacancy was annealed. An ionic glass can close up around an ionised one, so charge +2 may reach lower forms, which would raise its levels. In two bulk cells of amorphous IGZO, anneals gained 0.5 to 0.9 eV, though much of that may have been the glass's own ageing.", "Bare: A level within about 1 eV of an edge of amorphous La₂O₃ may be that of a carrier which the glass traps by itself, beside the defect.", "With the passivant: In HSE06 the search found a lower electronic state for charge −1, whose energy is given without a relaxation of its own.", "With the passivant: In r²SCAN the search found a lower electronic state for charge −1, whose energy is given without a relaxation of its own.", "With the passivant: In r²SCAN charge +2 lies 0.10 eV lower, by its relaxation alone, once the defect has moved to a site nearby, which isn't counted here.", "With the passivant: In HSE06 these atoms have left their sites in the clean stack, by up to 3.5 Å: in charge +3, O126. The energies and levels of such a charge include that rearrangement.", "With the passivant: In charge +1 the atoms ended in different forms in HSE06 and r²SCAN, so part of their difference is one of structure.", "With the passivant: In HSE06's charge +3 and +2 the stack has rebonded well beyond the defect, and an atom over 5 Å away has moved by over 1 Å. Its energy and levels include that rearrangement.", "With the passivant: A level within about 1 eV of an edge of amorphous La₂O₃ may be that of a carrier which the glass traps by itself, beside the defect.", "With the passivant: In charge +3 it lies 0.5 Å into the amorphous La₂O₃ from interface 1, amorphous La₂O₃ under amorphous SiO₂.", "Bare: In HSE06's charge +2 the atoms that have moved or rebonded reach nearly or right across the cell, so that form may need its own periodic images. "], "conventions": "Edges, levels and orbitals count from each functional's own valence edge of amorphous La₂O₃, where that layer comes nearest to the bare defect, though a lone interstitial inside that layer counts from the edge at its own place. A built-in field makes that edge vary with depth, which moves any energy that changes the charge. A binding energy is what it takes to remove the passivant, and a reaction energy is negative where passivation gives energy off. An energy at an edge or at mid-gap has the Fermi level there in amorphous La₂O₃, and each defect in its lowest held charge. Atoms keep their numbers in the clean stack, added ones follow those, and z runs across the layers. Each near atom is at its periodic image nearest the defect, so a bond may cross the cell's edge. An IAO charge is an atom's charge in our DFT code's intrinsic atomic orbitals.", "band_edges_eV": {"HSE06": {"amorphous La₂O₃": {"valence": 0.0, "conduction": 4.72}, "amorphous SiO₂": {"valence": -2.08, "conduction": 5.39}}, "HISS": {"amorphous La₂O₃": {"valence": 0.0, "conduction": 5.35}, "amorphous SiO₂": {"valence": -2.36, "conduction": 6.18}}, "TASK": {"amorphous La₂O₃": {"valence": 0.0, "conduction": 4.85}, "amorphous SiO₂": {"valence": -2.14, "conduction": 6.35}}, "r²SCAN": {"amorphous La₂O₃": {"valence": 0.0, "conduction": 3.73}, "amorphous SiO₂": {"valence": -1.87, "conduction": 4.49}}}, "binding_energy_eV": {"against a free H atom": {"with both in charge +2": {"HSE06": 0.86, "HISS": 0.92, "r²SCAN": 1.06}, "with both in charge +1": {"HSE06": 3.52, "HISS": 3.61, "r²SCAN": 3.59}, "with both in charge 0": {"HSE06": 3.52, "HISS": 3.62, "r²SCAN": 3.7}, "at the valence edge": {"HSE06": 5.16, "HISS": 5.69, "r²SCAN": 4.41}, "at mid-gap": {"HSE06": 2.8, "HISS": 3.01, "r²SCAN": 2.54}, "at the conduction edge": {"HSE06": 3.87, "HISS": 4.04, "r²SCAN": 3.83}}, "against interstitial H, as found at one place 5.5 Å into the amorphous La₂O₃": {"at the valence edge, where HSE06 gives that the charge +2": {"r²SCAN": -0.57}, "at mid-gap, where HSE06 gives that the charge +1": {"r²SCAN": -0.57}, "at the conduction edge, where HSE06 gives that the charge −1": {"HSE06": 0.14, "r²SCAN": 0.2}}}, "reaction_energy_at_mid-gap_eV": {"exchanging atoms with H₂ molecules": {"HSE06": -0.53, "HISS": -0.75, "r²SCAN": -0.21}}, "effect on the gap of amorphous La₂O₃": {"bare, it has a deep level in the gap, with a charge that has rebonded; with the passivant, it has a deep level in the gap, but in charge +3 the passivant has left the vacancy": ["HSE06", "HISS", "TASK", "r²SCAN"]}, "lowest_held_charges_as_the_Fermi_level_rises_through_that_gap": {"bare": {"HSE06": ["+2", "0"], "HISS": ["+2", "0"], "TASK": ["+2", "0"], "r²SCAN": ["+2", "0"]}, "passivated": {"HSE06": ["+3", "+1", "0", "−1"], "HISS": ["+3", "+1", "0", "−1"], "TASK": ["+3", "+1", "−1"], "r²SCAN": ["+3", "+1", "0", "−1"]}}, "charge_transition_levels_eV": {"bare": {"+2/+1, which are never the lowest together in HSE06": {"HSE06": 4.37, "HISS": 4.89, "TASK": 4.23, "r²SCAN": 3.6}, "+2/0": {"HSE06": 4.25, "HISS": 4.78, "TASK": 4.13, "r²SCAN": 3.52}, "+1/0, which are never the lowest together in HSE06": {"HSE06": 4.13, "HISS": 4.67, "TASK": 4.03, "r²SCAN": 3.43}}, "passivated": {"+3/+2, which are never the lowest together in HSE06": {"HSE06": 4.3, "HISS": 4.77, "TASK": 3.71, "r²SCAN": 3.35}, "+3/+1": {"HSE06": 3.0, "HISS": 3.49, "TASK": 2.39, "r²SCAN": 2.21}, "+2/+1, which are never the lowest together in HSE06": {"HSE06": 1.7, "HISS": 2.21, "TASK": 1.08, "r²SCAN": 1.07}, "+1/0": {"HSE06": 4.13, "HISS": 4.66, "r²SCAN": 3.32}, "0/−1": {"HSE06": 4.37, "HISS": 4.93, "r²SCAN": 3.6}}}, "agreement_of_the_functionals": {"spread_of_the_binding_energy_at_mid-gap": "0.47 eV, or 17% of HSE06's binding energy", "all_give_the_reaction_with_the_elements_one_sign": true}, "bare_at_mid-gap_in_HSE06": [{"charge": "+2", "net_spin_moment_mu_B": 0, "atoms": [{"atom": "La36", "bonds_angstrom": {"O126": 2.27, "O157": 2.449, "O151": 2.453, "O181": 2.56, "O54": 2.633, "O70": 2.634, "O60": 2.756}, "iao_charge": 1.24, "iao_charge_in_the_clean_stack": 1.21}, {"atom": "La24", "bonds_angstrom": {"O48": 2.365, "O142": 2.369, "O131": 2.397, "O126": 2.473, "O187": 2.656, "O181": 2.816, "O62": 2.985}, "iao_charge": 1.2, "iao_charge_in_the_clean_stack": 1.19}, {"atom": "La34", "bonds_angstrom": {"O89": 2.323, "O190": 2.393, "O62": 2.475, "O63": 2.482, "O126": 2.491, "O64": 2.853}, "iao_charge": 1.19, "iao_charge_in_the_clean_stack": 1.2}, {"atom": "La31", "bonds_angstrom": {"O85": 2.272, "O142": 2.31, "O79": 2.503, "O158": 2.534, "O70": 2.747}, "iao_charge": 1.22, "iao_charge_in_the_clean_stack": 1.21}, {"atom": "La1", "bonds_angstrom": {"O70": 2.239, "O167": 2.293, "O64": 2.374, "O157": 2.432, "O84": 2.55}, "iao_charge": 1.15, "iao_charge_in_the_clean_stack": 1.08}, {"atom": "O126", "bonds_angstrom": {"La36": 2.27, "La24": 2.473, "La34": 2.491}, "bond_angles_degrees": [102.5, 106.9, 141.1], "iao_charge": -0.76, "iao_charge_in_the_clean_stack": -0.71}, {"atom": "La8", "bonds_angstrom": {"O132": 2.296, "O153": 2.323, "O81": 2.436, "O66": 2.443, "O178": 2.608, "O56": 2.837}, "iao_charge": 1.09, "iao_charge_in_the_clean_stack": 1.1}, {"atom": "O168", "bonds_angstrom": {"La12": 2.308, "La3": 2.407, "La11": 2.587}, "bond_angles_degrees": [94.4, 111.0, 135.4], "iao_charge": -0.77, "iao_charge_in_the_clean_stack": -0.77}], "distances_across_the_defect_angstrom": {"La36–La24": 3.7, "La24–La34": 3.99, "La24–La31": 4.15, "La36–La31": 4.2, "La36–La34": 4.49, "La34–La31": 4.67}, "new_bonds_angstrom": {"La2–O160": 2.95, "La8–O81": 2.44, "La14–O56": 2.9, "La14–O176": 3.14, "La18–O55": 2.99, "La20–O73": 2.57, "La24–O126": 2.47, "La31–O79": 2.5, "La34–O62": 2.48, "La36–O126": 2.27}, "broken_bonds_angstrom": {"La1–O126": 3.58, "La8–O168": 3.29, "La10–O81": 3.44, "La14–O79": 4.09, "La20–O126": 5.47, "La27–O55": 3.59, "La31–O126": 3.28, "La33–O81": 3.45}, "largest_move_of_a_host_atom_angstrom": {"within 5 Å": 2.99, "beyond": 1.14}, "included_correction_for_periodic_images_eV": 0.04}], "passivated_in_HSE06": [{"charge": "+3", "net_spin_moment_mu_B": 0, "atoms": [{"atom": "H196", "bonds_angstrom": {"O126": 0.973, "La34": 2.603}, "bond_angles_degrees": [80.3], "iao_charge": 0.36}, {"atom": "La1", "bonds_angstrom": {"O70": 2.234, "O167": 2.309, "O64": 2.34, "O157": 2.433, "O84": 2.57}, "iao_charge": 1.16, "iao_charge_in_the_clean_stack": 1.08}, {"atom": "O126", "bonds_angstrom": {"H196": 0.973, "La36": 2.428, "La24": 2.668}, "bond_angles_degrees": [100.3, 104.3, 107.3], "iao_charge": -0.77, "iao_charge_in_the_clean_stack": -0.71}, {"atom": "La7", "bonds_angstrom": {"O177": 2.149, "O42": 2.336, "O151": 2.426, "O84": 2.58, "O187": 2.696}, "iao_charge": 1.24, "iao_charge_in_the_clean_stack": 1.23}, {"atom": "O70", "bonds_angstrom": {"La1": 2.234, "La36": 2.428, "La31": 2.607}, "bond_angles_degrees": [100.4, 118.1, 126.6], "iao_charge": -0.75, "iao_charge_in_the_clean_stack": -0.73}, {"atom": "La8", "bonds_angstrom": {"O132": 2.307, "O153": 2.343, "O66": 2.436, "O81": 2.44, "O178": 2.579, "O56": 2.724}, "iao_charge": 1.09, "iao_charge_in_the_clean_stack": 1.1}, {"atom": "O168", "bonds_angstrom": {"La12": 2.37, "La19": 2.552, "La3": 2.552, "La11": 2.797}, "bond_angles_degrees": [89.7, 89.9, 104.2, 105.9, 121.3, 136.3], "iao_charge": -0.78, "iao_charge_in_the_clean_stack": -0.77}, {"atom": "O195", "bonds_angstrom": {"La16": 2.341, "La3": 2.355, "La22": 2.391}, "bond_angles_degrees": [102.5, 107.9, 149.5], "iao_charge": -0.72, "iao_charge_in_the_clean_stack": -0.72}], "new_bonds_angstrom": {"La2–O160": 2.96, "La8–O81": 2.44, "La14–O176": 3.13, "La18–O55": 3.04, "La19–O168": 2.55, "La20–O73": 2.57, "La24–O126": 2.67, "La31–O79": 2.47, "La34–O62": 2.44, "La34–H196": 2.6, "La36–O126": 2.43, "O126–H196": 0.97}, "broken_bonds_angstrom": {"La1–O126": 3.83, "La7–O70": 3.19, "La8–O168": 3.34, "La8–O195": 3.32, "La10–O81": 3.33, "La14–O79": 4.06, "La19–O177": 3.35, "La20–O126": 5.9, "La24–O62": 3.33, "La27–O55": 3.51, "La31–O126": 3.95, "La33–O81": 3.31}, "largest_move_of_a_host_atom_angstrom": {"within 5 Å": 3.45, "beyond": 1.15}, "included_correction_for_periodic_images_eV": 0.16, "near_atoms_angstrom": {"O126": [-0.37, 0.19, 0.45], "H196": [-0.86, 0.62, 1.18], "La36": [1.15, -1.34, 1.54], "O70": [2.56, -0.47, -0.23], "La24": [-2.05, -1.54, -0.7], "La34": [-0.73, 2.62, -0.47], "O142": [-0.18, -1.92, -2.05], "O181": [-1.22, -2.35, 1.89], "O63": [-1.62, 2.23, 1.88], "La31": [1.8, -0.82, -2.69], "O62": [-2.97, 1.66, -0.68], "O89": [0.14, 2.41, -2.57], "La1": [3.24, 1.45, 0.7], "O64": [1.67, 3.15, 1.07], "O157": [2.59, 0.24, 2.71], "O54": [1.04, -3.61, 0.35], "O187": [-3.5, -1.11, 1.45], "O151": [2.93, -2.94, 1.89], "La3": [-1.66, 2.23, -4.25], "O84": [5.02, 0.25, 2.11], "La7": [5.02, -2.08, 1.01], "O167": [5.26, 2.45, 0.21], "La12": [-4.84, 2.52, -2.03], "O153": [-1.37, -4.51, -3.58], "O177": [5.35, -2.69, -1.03], "O168": [-3.41, 3.87, -3.36], "La19": [-3.4, -4.83, -2.27], "O178": [-0.02, 3.43, -5.35], "O42": [-5.2, -4.02, 2.05], "O195": [-2.8, 2.43, -6.3], "O66": [-2.18, -3.27, -6.32], "La16": [-2.99, 0.2, -6.99], "La8": [-1.59, 5.45, -5.68], "O81": [0.47, -4.67, -6.65], "La11": [5.39, 4.63, -4.92], "O132": [-3.84, 5.42, -6.19], "La22": [-3.92, 3.79, -7.92], "O56": [-1.71, 4.67, -8.28]}}, {"charge": "+2", "net_spin_moment_mu_B": 1, "atoms": [{"atom": "H196", "bonds_angstrom": {"O142": 0.977, "La36": 2.73}, "bond_angles_degrees": [84.4], "iao_charge": 0.36}, {"atom": "La36", "bonds_angstrom": {"O151": 2.343, "O157": 2.37, "O70": 2.506, "O181": 2.591, "H196": 2.73, "O60": 2.799, "O54": 2.871}, "iao_charge": 1.1, "iao_charge_in_the_clean_stack": 1.21}, {"atom": "La34", "bonds_angstrom": {"O190": 2.238, "O63": 2.495, "O89": 2.498, "O62": 2.612, "O126": 2.743, "O64": 2.768}, "iao_charge": 1.1, "iao_charge_in_the_clean_stack": 1.2}, {"atom": "La6", "bonds_angstrom": {"O76": 2.332, "O53": 2.418, "O188": 2.429, "O154": 2.439, "O39": 2.506, "O176": 2.776, "O138": 3.104}, "iao_charge": 1.26, "iao_charge_in_the_clean_stack": 1.23}, {"atom": "O137", "bonds_angstrom": {"La16": 2.328, "La29": 2.382, "La22": 2.532}, "bond_angles_degrees": [92.9, 101.9, 149.6], "iao_charge": -0.76, "iao_charge_in_the_clean_stack": -0.79}, {"atom": "La8", "bonds_angstrom": {"O132": 2.235, "O153": 2.315, "O66": 2.412, "O81": 2.48, "O56": 2.762, "O195": 2.783, "O168": 3.119}, "iao_charge": 1.06, "iao_charge_in_the_clean_stack": 1.1}, {"atom": "O178", "bonds_angstrom": {"La3": 2.357, "La20": 2.413, "La10": 2.524, "La35": 2.587}, "bond_angles_degrees": [92.3, 102.6, 103.3, 105.6, 108.0, 139.3], "iao_charge": -0.72, "iao_charge_in_the_clean_stack": -0.75}, {"atom": "La10", "bonds_angstrom": {"O87": 2.292, "O86": 2.359, "O56": 2.386, "O75": 2.495, "O178": 2.524, "O195": 2.782}, "iao_charge": 1.1, "iao_charge_in_the_clean_stack": 1.1}], "new_bonds_angstrom": {"La2–O160": 2.89, "La6–O176": 2.78, "La8–O81": 2.48, "La17–O89": 2.42, "La18–O55": 2.74, "La19–O168": 2.62, "La31–O79": 2.56, "La34–O62": 2.61, "La35–O178": 2.59, "La36–H196": 2.73, "O142–H196": 0.98}, "broken_bonds_angstrom": {"La6–O137": 3.44, "La8–O178": 3.71, "La10–O81": 3.3, "La14–O79": 4.29, "La17–O142": 3.88, "La27–O55": 3.62, "La27–O142": 3.69, "La33–O81": 3.35}, "largest_move_of_a_host_atom_angstrom": {"within 5 Å": 1.43, "beyond": 1.02}, "hirshfeld_spins": {"La36": 0.34, "La34": 0.26, "La1": 0.15}, "hyperfine_couplings_MHz": [{"atom": "La36", "isotope": "La-139", "isotropic": 475.3, "principal_values": [444.8, 450.9, 530.2]}, {"atom": "La34", "isotope": "La-139", "isotropic": 296.9, "principal_values": [269.5, 272.4, 348.8]}, {"atom": "La1", "isotope": "La-139", "isotropic": 136.9, "principal_values": [125.0, 127.1, 158.5]}, {"atom": "La24", "isotope": "La-139", "isotropic": 22.2, "principal_values": [20.4, 20.6, 25.6]}], "localised_orbitals": [{"eV": 3.36, "spin": "up", "filling": 1.0, "share_on_the_near_atoms": 0.44, "largest_shares": {"La36": 0.3, "La34": 0.21, "La1": 0.1, "O142": 0.05}}], "included_correction_for_periodic_images_eV": -0.06}, {"charge": "+1", "net_spin_moment_mu_B": 0, "atoms": [{"atom": "H196", "bonds_angstrom": {"La36": 2.461, "La24": 2.616, "La34": 2.701}, "bond_angles_degrees": [108.9, 116.9, 128.8], "iao_charge": -0.34}, {"atom": "La19", "bonds_angstrom": {"O74": 2.36, "O184": 2.414, "O48": 2.422, "O153": 2.424, "O131": 2.579, "O168": 2.726}, "iao_charge": 1.19, "iao_charge_in_the_clean_stack": 1.16}, {"atom": "O177", "bonds_angstrom": {"La7": 2.174, "La4": 2.364, "La28": 2.565}, "bond_angles_degrees": [90.0, 115.9, 141.8], "iao_charge": -0.69, "iao_charge_in_the_clean_stack": -0.7}], "new_bonds_angstrom": {"La19–O168": 2.73, "La24–H196": 2.62, "La34–H196": 2.7, "La36–H196": 2.46}, "broken_bonds_angstrom": {"La19–O177": 3.19}, "largest_move_of_a_host_atom_angstrom": {"within 5 Å": 0.25, "beyond": 0.35}, "included_correction_for_periodic_images_eV": 0.03}, {"charge": "0", "net_spin_moment_mu_B": 1, "atoms": [{"atom": "H196", "bonds_angstrom": {"La36": 2.453, "La24": 2.537, "La34": 2.669}, "bond_angles_degrees": [110.8, 112.9, 131.6], "iao_charge": -0.34}], "new_bonds_angstrom": {"La24–H196": 2.54, "La34–H196": 2.67, "La36–H196": 2.45}, "largest_move_of_a_host_atom_angstrom": {"within 5 Å": 0.27, "beyond": 0.54}, "hirshfeld_spins": {"La7": 0.17, "La12": 0.16, "La1": 0.16, "La28": 0.13}, "hyperfine_couplings_MHz": [{"atom": "La1", "isotope": "La-139", "isotropic": 156.3, "principal_values": [143.4, 146.2, 179.2]}, {"atom": "La7", "isotope": "La-139", "isotropic": 131.1, "principal_values": [117.7, 118.7, 157.0]}, {"atom": "La12", "isotope": "La-139", "isotropic": 125.6, "principal_values": [111.8, 115.4, 149.6]}, {"atom": "La28", "isotope": "La-139", "isotropic": 83.1, "principal_values": [73.4, 77.1, 98.7]}], "localised_orbitals": [{"eV": 3.42, "spin": "up", "filling": 1.0, "share_on_the_near_atoms": 0.34, "largest_shares": {"La7": 0.12, "La12": 0.12, "La1": 0.11, "La28": 0.09}}], "included_correction_for_periodic_images_eV": 0.0}, {"charge": "−1", "net_spin_moment_mu_B": 0, "atoms": [{"atom": "H196", "bonds_angstrom": {"La36": 2.448, "La24": 2.518, "La34": 2.652}, "bond_angles_degrees": [110.5, 113.1, 134.2], "iao_charge": -0.34}, {"atom": "La16", "bonds_angstrom": {"O76": 2.299, "O195": 2.369, "O137": 2.439, "O55": 2.451, "O47": 2.475}, "iao_charge": 1.11, "iao_charge_in_the_clean_stack": 1.1}, {"atom": "O87", "bonds_angstrom": {"La35": 2.262, "La10": 2.288, "La32": 2.295}, "bond_angles_degrees": [109.3, 118.7, 130.1], "iao_charge": -0.67, "iao_charge_in_the_clean_stack": -0.69}, {"atom": "La24", "bonds_angstrom": {"O48": 2.284, "O131": 2.293, "O142": 2.388, "H196": 2.518, "O187": 2.605, "O181": 3.048}, "iao_charge": 1.1, "iao_charge_in_the_clean_stack": 1.19}, {"atom": "O62", "bonds_angstrom": {"La15": 2.31, "La12": 2.432, "La34": 2.635}, "bond_angles_degrees": [99.8, 108.8, 131.7], "iao_charge": -0.78, "iao_charge_in_the_clean_stack": -0.8}], "new_bonds_angstrom": {"La3–O134": 2.61, "La19–O168": 2.58, "La24–H196": 2.52, "La34–O62": 2.63, "La34–H196": 2.65, "La36–H196": 2.45}, "broken_bonds_angstrom": {"La16–O87": 3.51, "La24–O62": 3.18}, "largest_move_of_a_host_atom_angstrom": {"within 5 Å": 0.48, "beyond": 1.19}, "hirshfeld_spins": {"La7": 0.14, "La31": -0.13, "La18": -0.11, "La15": 0.09}, "localised_orbitals": [{"eV": 3.66, "spin": "up", "filling": 1.0, "share_on_the_near_atoms": 0.29, "largest_shares": {"La7": 0.16, "La12": 0.12, "La28": 0.12, "La1": 0.07}}, {"eV": 3.68, "spin": "down", "filling": 1.0, "share_on_the_near_atoms": 0.31, "largest_shares": {"La28": 0.19, "La31": 0.12, "La12": 0.11, "La18": 0.09}}], "included_correction_for_periodic_images_eV": 0.0}], "hydrogen's_vibrations_in_r²SCAN": {"charge": "+3", "harmonic_modes_of_its_H_with_all_other_atoms_held_per_cm": [742, 941, 3380], "their_zero_point_energy_eV": {"H": 0.314, "D": 0.222}}, "higher_forms_with_the_passivant": {"charge +3": {"HSE06": [{"eV_higher": 0.09, "net_spin_moment_mu_B": 0, "new_bonds_angstrom": {"La6–O176": 2.79, "La8–O81": 2.52, "La9–O49": 2.94, "La14–O193": 2.87, "La17–O89": 2.47, "La19–O168": 2.57, "La20–O73": 2.47, "La23–O139": 2.58, "La31–O79": 2.32, "La31–H196": 2.4, "La32–O86": 2.71, "La34–O62": 2.48, "La35–O178": 2.75, "La36–O142": 2.37, "O126–H196": 1.01}, "broken_bonds_angstrom": {"La6–O137": 3.61, "La8–O178": 3.38, "La14–O76": 3.39, "La14–O79": 4.51, "La17–O142": 4.46, "La19–O177": 3.21, "La20–O126": 3.67, "La23–O81": 3.27, "La24–O62": 3.25, "La26–O193": 3.43, "La27–O142": 4.52, "La32–O139": 4.11}}, {"eV_higher": 0.15, "net_spin_moment_mu_B": 0, "new_bonds_angstrom": {"La6–O176": 2.8, "La8–O81": 2.52, "La9–O49": 2.9, "La14–O193": 2.81, "La17–O89": 2.47, "La19–O168": 2.46, "La20–O73": 2.49, "La23–O139": 2.55, "La24–O177": 3.05, "La31–O79": 2.34, "La31–H196": 2.49, "La32–O86": 2.7, "La34–O62": 2.58, "La35–O178": 2.73, "La36–O142": 2.5, "O142–H196": 1.0}, "broken_bonds_angstrom": {"La6–O137": 3.7, "La8–O178": 3.36, "La9–O83": 3.17, "La14–O76": 3.44, "La14–O79": 4.55, "La17–O142": 4.4, "La19–O177": 3.31, "La20–O126": 3.77, "La23–O81": 3.5, "La24–O62": 3.35, "La26–O193": 3.41, "La27–O142": 4.42, "La32–O139": 4.19, "La33–O41": 3.25}}], "r²SCAN": [{"eV_higher": 0.1, "net_spin_moment_mu_B": 0, "new_bonds_angstrom": {"La2–O160": 3.11, "La6–O176": 2.83, "La8–O81": 2.58, "La10–O195": 2.89, "La14–O193": 3.05, "La17–O89": 2.5, "La23–O139": 2.62, "La31–O79": 2.33, "La31–H196": 2.39, "La32–O86": 2.81, "La34–H196": 2.5, "La35–O178": 2.73, "La36–O142": 2.39, "O126–H196": 1.01}, "broken_bonds_angstrom": {"La6–O137": 3.49, "La8–O178": 3.38, "La14–O76": 3.32, "La14–O79": 4.54, "La17–O142": 4.58, "La20–O126": 3.45, "La26–O193": 3.3, "La27–O142": 4.6, "La32–O139": 4.02}}, {"eV_higher": 0.14, "net_spin_moment_mu_B": 0, "new_bonds_angstrom": {"La6–O176": 2.83, "La8–O81": 2.58, "La9–O49": 2.92, "La10–O195": 2.88, "La14–O193": 2.92, "La17–O89": 2.5, "La23–O139": 2.59, "La24–O177": 3.04, "La31–O79": 2.35, "La31–H196": 2.48, "La32–O86": 2.78, "La35–O178": 2.72, "La36–O142": 2.51, "O142–H196": 1.0}, "broken_bonds_angstrom": {"La6–O137": 3.59, "La8–O178": 3.34, "La14–O76": 3.39, "La14–O79": 4.58, "La17–O142": 4.46, "La19–O177": 3.26, "La20–O126": 3.6, "La23–O81": 3.33, "La24–O62": 3.17, "La26–O193": 3.33, "La27–O142": 4.48, "La32–O139": 4.11}}, {"eV_higher": 0.26, "net_spin_moment_mu_B": 0, "new_bonds_angstrom": {"La2–O160": 2.91, "La6–O176": 2.77, "La8–O81": 2.56, "La10–O195": 2.93, "La17–O89": 2.45, "La24–O177": 2.94, "La31–O79": 2.53, "La35–O178": 2.82, "La36–H196": 2.64, "O142–H196": 0.98}, "broken_bonds_angstrom": {"La6–O137": 3.55, "La8–O168": 3.17, "La8–O178": 3.34, "La14–O79": 4.36, "La17–O142": 3.96, "La19–O177": 3.19, "La20–O126": 3.17, "La27–O142": 4.06}}, {"eV_higher": 0.45, "net_spin_moment_mu_B": 0, "new_bonds_angstrom": {"La2–O160": 2.89, "La7–O166": 2.81, "La14–O56": 2.72, "La25–O64": 2.69, "La31–O79": 2.44, "La36–O126": 2.35, "La36–O142": 2.55, "O157–H196": 0.97}, "broken_bonds_angstrom": {"La14–O79": 4.29, "La20–O126": 4.91, "La27–O142": 3.7, "La31–O126": 3.6, "La34–O64": 3.96, "La36–O60": 3.21}}, {"eV_higher": 3.25, "net_spin_moment_mu_B": 0, "new_bonds_angstrom": {"La2–O160": 2.92, "La8–O81": 2.44, "La14–O176": 3.08, "La18–O55": 2.79, "La24–H196": 2.62, "La31–O79": 2.55, "La34–H196": 2.55, "La36–H196": 2.41, "O89–O126": 1.49}, "broken_bonds_angstrom": {"La8–O168": 3.25, "La8–O195": 3.36, "La10–O81": 3.27, "La14–O79": 4.08, "La19–O177": 3.17, "La27–O55": 3.67, "La33–O81": 3.35}}]}, "charge +2": {"HSE06": [{"eV_higher": 0.03, "net_spin_moment_mu_B": 1, "new_bonds_angstrom": {"La2–O160": 2.93, "La8–O81": 2.47, "La17–O89": 2.45, "La18–O55": 2.65, "La19–O168": 2.53, "La31–O79": 2.6, "La34–O62": 2.5, "La35–O178": 2.66, "O142–H196": 0.98}, "broken_bonds_angstrom": {"La8–O178": 3.65, "La10–O81": 3.3, "La14–O79": 4.14, "La17–O142": 3.24, "La19–O177": 3.21, "La24–O62": 3.35, "La27–O55": 3.81, "La33–O58": 3.29, "La33–O81": 3.27}}], "r²SCAN": [{"eV_higher": 0.05, "net_spin_moment_mu_B": 1, "new_bonds_angstrom": {"La2–O160": 2.9, "La8–O81": 2.49, "La10–O195": 2.85, "La14–O56": 2.87, "La14–O176": 3.14, "La17–O89": 2.47, "La17–H196": 2.78, "La18–O55": 2.68, "La31–O79": 2.6, "La35–O178": 2.69, "O142–H196": 0.98}, "broken_bonds_angstrom": {"La8–O178": 3.58, "La10–O81": 3.25, "La14–O79": 4.2, "La17–O142": 3.18, "La24–O62": 3.16, "La27–O55": 3.82, "La33–O81": 3.33}}]}, "charge +1": {"r²SCAN": [{"eV_higher": 0.23, "net_spin_moment_mu_B": 0, "new_bonds_angstrom": {"La7–O166": 2.93, "La24–H196": 2.78, "La25–O64": 2.7, "La34–H196": 2.57, "La36–H196": 2.47}, "broken_bonds_angstrom": {"La34–O64": 4.1, "La34–O126": 3.66}}, {"eV_higher": 1.92, "net_spin_moment_mu_B": 0, "new_bonds_angstrom": {"La7–O166": 2.95, "La20–H196": 2.58, "La25–O64": 2.66, "O126–H196": 0.99}, "broken_bonds_angstrom": {"La34–O64": 4.11, "La34–O126": 4.09}}, {"eV_higher": 2.29, "net_spin_moment_mu_B": 0, "new_bonds_angstrom": {"La7–O166": 2.97, "La20–H196": 2.5, "La25–O64": 2.66, "O89–H196": 1.03}, "broken_bonds_angstrom": {"La34–O64": 4.18, "La34–O126": 3.78}}, {"eV_higher": 2.39, "net_spin_moment_mu_B": 0, "new_bonds_angstrom": {"La2–O160": 2.93, "La8–O81": 2.52, "La10–O195": 2.83, "La14–O56": 2.86, "La17–O89": 2.52, "La17–H196": 2.64, "La18–O55": 2.72, "La31–O79": 2.7, "La35–O178": 2.66, "O142–H196": 0.98}, "broken_bonds_angstrom": {"La8–O178": 3.57, "La10–O81": 3.22, "La14–O79": 4.12, "La24–O62": 3.46, "La27–O55": 3.82, "La33–O81": 3.3}}]}, "charge 0": {"r²SCAN": [{"eV_higher": 0.31, "net_spin_moment_mu_B": 1, "new_bonds_angstrom": {"La7–O166": 2.95, "La24–H196": 2.5, "La25–O64": 3.05, "La31–H196": 2.73, "La34–H196": 2.69, "La36–H196": 2.49}, "broken_bonds_angstrom": {"La34–O62": 3.7}}]}, "charge −1": {"r²SCAN": [{"eV_higher": 0.08, "net_spin_moment_mu_B": 0, "new_bonds_angstrom": {"La3–O134": 2.72, "La24–H196": 2.52, "La34–H196": 2.63, "La36–H196": 2.44}}, {"eV_higher": 0.91, "net_spin_moment_mu_B": 0, "new_bonds_angstrom": {"La3–O134": 2.93, "La10–O195": 2.87, "La11–O74": 2.87, "La12–O70": 2.43, "La13–O184": 3.09, "La24–O89": 2.53, "La24–H196": 2.53, "La28–O70": 2.71, "La31–O89": 2.53, "La34–H196": 2.52, "La36–H196": 2.35}, "broken_bonds_angstrom": {"La11–O58": 3.37, "La19–O168": 3.39, "La20–O89": 3.88, "La24–O181": 3.48, "La31–O70": 3.92, "La36–O70": 5.08}}]}}, "charges_tried_and_not_held_with_the_passivant": {"TASK": {"0": "the charge or a change of bonds went elsewhere in the stack"}, "r²SCAN": {"+4": "the charge or a change of bonds went elsewhere in the stack"}}, "run_times": ["r²SCAN relaxation in our DFT code, 50 runs (194 to 196 atoms): 83 to 3,361 s each on 16 vCPUs (AMD EPYC, AMD EPYC 9755, Intel Xeon, Intel Xeon 6975P-C, Intel Xeon Platinum 8488C).", "search of the defect's forms with the learned potential PET-MAD, 6 runs (194 to 196 atoms): 201 to 314 s each on 16 vCPUs (AMD EPYC, Intel Xeon).", "r²SCAN single point with a search for lower states in our DFT code, 10 runs (194 to 196 atoms): 114 to 1,435 s each on 16 vCPUs (AMD EPYC, AMD EPYC 9755, Intel Xeon).", "r²SCAN rough single points on the proposed forms in our DFT code, 11 runs (194 to 196 atoms): 106 to 633 s each on 16 vCPUs (AMD EPYC, Intel Xeon).", "relaxations with a learned potential, and not DFT, 25 runs (194 to 196 atoms): 6 to 31 s each on one shared H100.", "HSE06 relaxation in our DFT code, 14 runs (194 to 196 atoms): 438 to 4,666 s each on 16 vCPUs (AMD EPYC, AMD EPYC 9755, Intel Xeon).", "HSE06 single point with a search for lower states in our DFT code (195 atoms): 28 s on one H200.", "HSE06 single point with a search for lower states in our DFT code, 3 runs (194 atoms): 490 to 1,135 s each on 32 vCPUs (AMD EPYC, Intel Xeon).", "r²SCAN relaxation in our DFT code, 33 runs (195 atoms): 8 to 37 s each on one H100.", "r²SCAN single point with a search for lower states in our DFT code, 6 runs (195 atoms): 12 to 34 s each on one H100.", "HSE06 relaxation in our DFT code, 13 runs (195 to 196 atoms): 12 to 53 s each on one H100.", "HSE06 single point with a search for lower states in our DFT code, 10 runs (195 to 196 atoms): 31 to 52 s each on one H100.", "HISS single point with a search for lower states in our DFT code, 3 runs (194 atoms): 544 to 1,675 s each on 32 vCPUs (AMD EPYC, Intel Xeon).", "HISS single point with a search for lower states in our DFT code (195 atoms): 43 s on one H200.", "TASK single point with a search for lower states in our DFT code, 4 runs (194 to 195 atoms): 116 to 3,155 s each on 16 vCPUs (AMD EPYC, Intel Xeon).", "HISS single point with a search for lower states in our DFT code, 5 runs (195 atoms): 44 to 68 s each on one H100.", "TASK single point with a search for lower states in our DFT code, 5 runs (195 atoms): 12 to 26 s each on one H100.", "r²SCAN displacements of hydrogen in our DFT code (195 atoms): 297 s on 16 vCPUs (AMD EPYC 9755)."]}